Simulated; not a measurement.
{"step": "CH3NCH* → CH2NCH* + H*", "face": "CoSi₂(111)", "about": "Part of a network of reactions for the thermal atomic layer deposition of CoSi2 on itself. The slab was cut from the crystal at rev-vdW-DF2's lattice (a = 5.349 Å), and is 10.7 Å thick, with its lowest 50% of atoms held and Si outermost. In rev-vdW-DF2 it had the lowest surface energy of 18 endings of 9 low-index faces that aren't polar, each in its smallest cell, at chemical potentials midway between those of the film's equilibria with its two neighbouring solids. In rev-vdW-DF2's tests of this slab with Cl, CO and an adatom, a finer k-mesh than the energies' moved an energy of adsorption by up to 0.02 eV (1.6%), a wider cell (where the site was the same) by 0.01 eV (1.2%), and more held layers by 0.09 eV (7.5%), where the percentages are of those energies' mean size.", "method": "Plane-wave PAW DFT in our DFT code. rev-vdW-DF2 made the structures and vibrations, from starts that learned potentials proposed, and r²SCAN+rVV10, optB88-vdW and RPBE are single points on those structures. optB88-vdW is close kin to rev-vdW-DF2, so their agreement shows little, and RPBE has no dispersion, so it binds large fragments too weakly. A star marks what is adsorbed. Each fragment is alone in its cell on a clean face, where a film that grows is crowded and rough. Energies are electronic, with no zero-point energy unless they say so. The slab is Co36Si72, with its lowest 54 atoms held, in a cell of 1.12 nm² by 27.5 Å, with a dipole correction. Its k-mesh is 2×2 shifted for structures and 3×3 shifted for energies, which are extrapolated from a Gaussian smearing of 0.2 eV. Each energy had a search for lower electronic states. rev-vdW-DF2's also tested for a magnet, and the other methods have spin only where it found one. Wavenumbers are with the slab held still, so by the reduced mass the stretch of a bond to one of its atoms is too low, by up to about half where that atom is much the lighter. Reactants and products are each at their lowest found, and apart, from runs that aren't among those timed here. Atoms count as bonded within 1.22 times the sum of their covalent radii plus 0.1 Å, and hollows of different stacking aren't told apart.", "search": "The learned potential PET-MAD began 18 scans and 40 guesses with the bonds half made, and refined the lowest, which it also tried at 24 other places. Another learned potential climbed from 32 copies of the lowest tops. DFT tried 4 of the lowest paths, and a lower one may exist. Moves between sites and conformers are taken to be faster than the step. One calculator jumped between all these structures, which is the likely cause of any warning on its trajectory's energy.", "known_errors": ["Against 15 barriers of small molecules on Ru, Rh, Ir and NiAl, derived from measurements (three are those of functionals that match molecular beams, one of them RPBE), the mean absolute error was 0.41 eV (46% of the mean size) in rev-vdW-DF2, 0.50 (55%) in r²SCAN+rVV10, 0.35 (39%) in optB88-vdW and 0.16 (18%) in RPBE. On average rev-vdW-DF2 put the 7 from the gas 0.56 eV (77%) too low, the 5 splittings on the surface 0.29 eV (31%) too low and the 3 recombinations 0.28 eV (22%) too high. In rev-vdW-DF2, 29 differences between them of over 0.2 eV (0.87 on average) were 58% off, and 86% had the right sign. So rev-vdW-DF2 missed our pass mark (0.2 eV and 25%, with differences under 50% off and 85% right in sign). RPBE met it. Trends between faces are barely tested. No measured case had a halogen, a precursor or a large ligand, or was on Mo or a silicide.", "A random 162 steps were searched again on PET-MAD alone, about three times as hard and from another seed. In rev-vdW-DF2 its top was over 0.1 eV lower (about 14% of a typical barrier) in 24, and that much higher in 11. Only 10 of the lower ones were converged saddles that lead to the products, and those were at most 0.5 eV lower.", "As a test of the program alone, VASP made r²SCAN+rVV10 single points on the same structures for 1099 steps of smaller fragments without spin. Its barriers differed from our DFT code's by a mean 0.004 eV (0.6% of their mean size), and by at most 0.03."], "outcome": "The top is a saddle that was converged on DFT's forces, with a negative curvature along its mode. DFT relaxations from its two sides gave the structures before and after it. Those could stop at 0.05 eV/Å, so either may be a shelf and no true minimum.", "top_above_the_reactants_eV": {"rev-vdW-DF2": 1.34, "r²SCAN+rVV10": 1.48, "optB88-vdW": 1.34, "RPBE": 1.53, "range": "0.19 eV, 13% of their mean size (0.14 eV without RPBE)"}, "reaction_energy_eV": {"rev-vdW-DF2": 0.69, "r²SCAN+rVV10": 0.55, "optB88-vdW": 0.73, "RPBE": 0.88, "range": "0.33 eV, 46% of their mean size (0.18 eV without RPBE)", "signs": "agree"}, "rates": {"about": "By transition-state theory, at kT/h over the highest in free energy of the top and the two sides, with no tunnelling, diffusion or count of equivalent paths. Where two fragments meet, a constant is per site, and is to be multiplied by both coverages. The adsorbate's atoms vibrate harmonically on a rigid slab, with imaginary modes and those under 50 cm⁻¹ raised to that, which understates the entropy of what is loosely bound.", "°C": [200, 300, 400], "forward": {"rev-vdW-DF2_zero_point_change_to_the_top_eV": -0.18, "rev-vdW-DF2_prefactor_over_the_top_at_300_°C_per_s": "8.2e+11", "log10_rate_constant_per_s": {"rev-vdW-DF2": [-0.5, 1.7, 3.2], "r²SCAN+rVV10": [-2.0, 0.4, 2.2], "optB88-vdW": [-0.5, 1.7, 3.3], "RPBE": [-2.5, 0.0, 1.8], "range": [2.0, 1.7, 1.5], "range_without_RPBE": [1.5, 1.3, 1.1]}}, "backward": {"rev-vdW-DF2_zero_point_change_to_the_top_eV": -0.05, "rev-vdW-DF2_prefactor_over_the_top_at_300_°C_per_s": "7.9e+12", "log10_rate_constant_per_s": {"rev-vdW-DF2": [6.4, 7.6, 8.4], "r²SCAN+rVV10": [3.4, 5.1, 6.3], "optB88-vdW": [6.9, 8.0, 8.8], "RPBE": [6.5, 7.6, 8.5], "range": [3.5, 2.9, 2.5], "range_without_RPBE": [3.5, 2.9, 2.5]}}}, "in_rev-vdW-DF2": {"apart": {"CH3NCH*": "C to 1 Co; N to 1 Si", "CH2NCH*": "C to 1 Si (×2); N to 1 Co", "H*": "H to 1 Co and 1 Si"}, "along_the_path": {"before": {"eV_against_the_top_on_the_structures_mesh": -1.35, "parting_C4–H5_Å": 1.1, "bonded": "C to 1 Co; N to 1 Si"}, "top": {"eV_against_the_top_on_the_structures_mesh": 0.0, "parting_C4–H5_Å": 1.73, "bonded": "C to 1 Co and 1 Si; N to 1 Si; H to 1 Si"}, "after": {"eV_against_the_top_on_the_structures_mesh": -0.26, "parting_C4–H5_Å": 3.94, "bonded": "C to 1 Co and 1 Si; N to 1 Si; H to 1 Si"}}, "at_the_top": {"bonds_to_the_slab_Å": {"C1–Si(s)": [1.91], "C1–Co(s)": [2.02], "N3–Si(s)": [1.89], "H5–Si(s)": [1.61]}, "own_bonds_Å": {"C1–H2": 1.1, "C1–N3": 1.45, "N3–C4": 1.32, "C4–H6": 1.09, "C4–H7": 1.09}, "bader_charge_e": -1.56, "bader_charges_e": {"C1": -0.49, "H2": 0.04, "N3": -1.38, "C4": 0.54, "H5": -0.44, "H6": 0.08, "H7": 0.08}, "work_function_eV": {"clean": 5.15, "with_it": 4.41}, "d_band_centre_of_the_bonded_atoms_when_clean_eV": -1.26, "largest_move_of_a_slab_atom_Å": 0.17, "wavenumbers_cm-1": "611i 182 210 317 372 410 479 540 603 716 847 897 946 1148 1201 1302 1415 1525 2956 3007 3120", "structure_Å": "C1 0.00 0.00 1.19; H2 0.48 -0.58 2.00; N3 -0.21 1.39 1.57; C4 -1.13 1.79 2.43; H5 -2.58 2.08 1.54; H6 -1.12 2.84 2.72; H7 -1.61 1.05 3.08; Co(s) 0.76 0.10 -0.67; Si(s) -1.24 -0.95 0.09; Si(s) 0.56 2.30 0.11; Si(s) -3.07 2.32 0.02"}}, "run_times": ["a search for a fragment's poses with the learned potential PET-MAD (115 atoms): 740 s on 16 vCPUs (AMD EPYC).", "a search for a step's saddles with the learned potential PET-MAD (115 atoms): 1,640 s on 16 vCPUs (AMD EPYC).", "rev-vdW-DF2 search for a saddle and its ends in our DFT code, with the learned potential PET-MAD choosing the steps, 2 runs (115 atoms): 506 to 2,209 s each on 16 vCPUs (AMD EPYC, Intel Xeon).", "rev-vdW-DF2 relaxation of a slab in our DFT code (108 atoms): 32 s on 16 vCPUs (AMD EPYC).", "rev-vdW-DF2 single point on a slab in our DFT code, with a search for lower electronic states, 3 runs (108 to 115 atoms): 19 to 245 s each on 16 vCPUs (AMD EPYC).", "r²SCAN+rVV10 single point on a slab in our DFT code, with a search for lower electronic states, 2 runs (108 to 115 atoms): 115 to 223 s each on 16 vCPUs (AMD EPYC).", "optB88-vdW single point on a slab in our DFT code, with a search for lower electronic states, 2 runs (108 to 115 atoms): 45 to 62 s each on 16 vCPUs (AMD EPYC).", "RPBE single point on a slab in our DFT code, with a search for lower electronic states, 2 runs (108 to 115 atoms): 29 to 34 s each on 16 vCPUs (AMD EPYC).", "searches for saddles and their ends with a learned potential, and not DFT (115 atoms): 22 s on one shared H100.", "rev-vdW-DF2 force constants of an adsorbate by finite differences in our DFT code, 2 runs (115 atoms): 248 to 354 s each on 16 vCPUs (AMD EPYC)."]}